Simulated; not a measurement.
{"formula": "Ba2CuTeS5", "space_group": "Cmc2_1", "property": "refractive index and optical absorption", "method": {"name": "r²SCAN+rVV10 by independent particles, moved to HSE06's gap, without excitons, local fields, phonons or spin–orbit coupling", "program": "dft", "known_error": "We have no test on magnets, and in our tests on 54 other crystals with direct gaps over 1.2 eV, it missed the refractive index measured below the gap by 3% on average."}, "notes": ["The onsets share the error of HSE06's gap. We have no test on such magnets, and in our tests on 44 magnetic insulators of 3d metals HSE06 missed the measured gap by 0.7 eV on average.", "The remaining notes are on the crystal's structure and ground state.", "A non-collinear magnetic order, of which none was calculated, may be lower.", "r²SCAN+rVV10 can choose the wrong magnetic order, or give one to a crystal that really has none."], "caution": "Some of these results are doubtful; see the notes after them.", "values": {"refractive_index_at_long_wavelengths": 3.13, "electronic_permittivity": 9.8, "refractive_index_at_589_nm": 2.7, "refractive_index_at_589_nm_by_polarisation": {"along a": 2.46, "along b": 2.81, "along c": 2.9}, "birefringence_at_long_wavelengths": 1.176, "birefringence_at_589_nm": 0.436, "abbe_number": null, "onset_of_direct_absorption_at_1_per_μm_eV": 1.36, "onset_above_band_gap_eV": 0.26, "onset_of_direct_absorption_at_10_per_μm_eV": 1.39, "direct_absorption_at_589_nm_per_μm": 13, "efficiency_of_an_ideal_solar_cell_0.5_μm_thick_by_direct_absorption_percent": 25.5}, "structure": {"cell": {"a": 4.102, "b": 18.281, "c": 12.091}, "sites": [["Ba", "4a", 0, 0.1149, 0], ["Ba", "4a", 0, 0.1191, 0.3944], ["Cu", "4a", 0, 0.4713, 0.2337], ["Te", "4a", 0, 0.2114, 0.6941], ["S", "4a", 0, 0.0347, 0.6704], ["S", "4a", 0, 0.2886, 0.0476], ["S", "4a", 0, 0.2918, 0.3413], ["S", "4a", 0, 0.3441, 0.6967], ["S", "4a", 0, 0.4966, 0.4132]], "relaxed_in": "r²SCAN+rVV10", "starting_structure": "a calculated one from the Alexandria database"}, "ground_state": {"method": "r²SCAN+rVV10", "program": "dft", "energy_above_hull_meV_per_atom": 75, "magnetic_order": "antiferromagnetic"}, "notes_on_the_results": {"notes": ["Every transition is moved up by 0.92 eV, which makes the least direct gap 1.16 eV, as in HSE06. The band gap in HSE06 is 1.10 eV, and without phonons nothing is absorbed between the two.", "The transition across r²SCAN+rVV10's least direct gap is forbidden or nearly so: its Kane energy 2|p|²/m is under 0.01 eV. The first transition at that point whose mean Kane energy is 1 eV or more lies 2.12 eV higher.", "Some polarisation reaches 1 per μm at 1.35 eV, and at 1.90 eV all of them do, a spread of 0.55 eV. By axis, it is first reached at 1.35 eV along a, 1.90 eV along b and 1.43 eV along c.", "Up to 8 eV, the mean ε₂, smoothed by 0.1 eV, has peaks of 12 at 1.5 eV, 12 at 3.8 eV and 5.1 at 6.3 eV.", "Light of 589 nm lies above the direct gap, so the index there is the real part of a complex one, which we haven't tested and which can change fast with the wavelength. The mean index rises by 0.2789 from 656 to 486 nm, for an Abbe number of 6.1, which doesn't count, since the crystal absorbs at or near those wavelengths.", "Sunlight (AM1.5G) offers 44.3 mA/cm² above the band gap of 1.10 eV, of which a film 500 nm thick on a mirror, with no reflection at its front, absorbs 34.7 by direct transitions. With only the radiative loss of a perfect absorber with that gap, a film's efficiency would be 25.5%. That is as uncertain as the absorption near the edge.", "The shift exceeds the gap that it corrects, so the strength of the absorption near the edge is uncertain. Where that absorption is strong, the index is uncertain too, even at long wavelengths. In a magnet one shift for all transitions is crude, and those within an ion's own shell, which colour many such crystals, are missing. If p, d or f levels of Te form a band edge, spin–orbit coupling mixes them, which can brighten a weak or forbidden transition, though not one that parity forbids, and can shrink the spread between polarisations.", "The remaining notes are on the crystal's structure and ground state.", "The ground state's band edges weren't searched for again with spin–orbit coupling, so its gap with that may be too wide.", "In r²SCAN+rVV10, a gap as narrow as this crystal's is often half the real one, or less."]}, "run_times": {"this_property": ["HSE06 single point with band energies (36 atoms, 8 k-points, bands at 6 k-points, spin-polarised): 2.1 min on 32 vCPUs (AMD EPYC).", "r²SCAN+rVV10 single point with independent-particle optics (36 atoms, 40 k-points, 374 bands, k·p interpolation between the k-points, spin-polarised): 5.4 min on 16 vCPUs (AMD EPYC).", "r²SCAN+rVV10 single point with independent-particle optics (36 atoms, 40 k-points, 1 k-point for the optics, 85 empty bands, spin-polarised): 2.4 min on 16 vCPUs (AMD EPYC).", "Together these used 3.2 vCPU-hours."]}}